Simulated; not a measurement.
{"formula": "Mg3NbPt4", "space_group": "P4/mmm", "property": "optical response and colour of a metal", "method": {"name": "r²SCAN", "program": "dft", "known_error": "In our tests on 21 metals, its reflectance near 633 nm missed the measured one by 4 percentage points in the median, but by 19 to 28 in copper, TiN and AuAl₂, and in an earlier test by 38 in VN."}, "notes": ["The spectrum is that of independent particles, without local fields or spin–orbit coupling. The free electrons' damping isn't calculated, but taken as 0.1 eV. The transitions between bands are smeared by 0.1 eV, and their lifetimes, which would smooth peaks and dips, are left out.", "A reflectance is a flat surface's at normal incidence, and the colour is that of its mirror reflection in daylight. They and ε are means over polarisations. The film is free-standing and has that mean ε, and the sunlight is AM1.5G. The sphere is far smaller than the wavelength, and a value for a range is a mean over photon energy.", "The lowest plasmon is taken as the first energy at which ε₁ rises through zero with an ε₂ under 2, or under 5 if that zero is sharp. The strongest peak of energy loss can lie far higher. Over 8 eV ε₁ often grazes zero, so the plasmon can be many eV wide, and another zero could have counted. Its energy hasn't been tested against measurement."], "values": {"unscreened_plasma_energy_of_free_electrons_eV": 5.74, "least_unscreened_plasma_energy_over_polarisations_eV": 5.5, "polarisation_of_plasmon_and_onset": "none, as they are those of the mean ε", "lowest_plasmon_eV": 16.67, "interband_onset_eV": null, "reflectance_percent": {"450 nm": 55, "550 nm": 62, "633 nm": 63, "650 nm": 65}, "permittivity_at_633_nm": {"ε1": -8.5, "ε2": 18}, "interband_ε2": {"0.5 eV": 61, "0.75 eV": 43, "1 eV": 39, "1.25 eV": 43, "1.5 eV": 29, "2 eV": 17, "3 eV": 13, "5 eV": 7.2}, "plasmonic_quality_−ε1/ε2_at_633_nm": 0.48, "colour_CIELAB": {"L*": 83, "a*": -1, "b*": 5, "C*": 5}, "sunlight_absorbed_by_an_opaque_piece_percent": 33, "daylight_through_a_10_nm_film_percent": 25, "width_of_hyperbolic_range_eV": 0.0, "absorption_of_a_small_sphere_in_water_um2_per_um3": {"400 to 700 nm": 17, "700 to 1350 nm": 3.6}, "mean_interband_ε2_from_800_to_2500_nm": 42}, "structure": {"cell": {"a": 2.915, "c": 14.735}, "sites": [["Mg", "1a", 0, 0, 0], ["Mg", "2g", 0, 0, 0.2425], ["Nb", "1b", 0, 0, 0.5], ["Pt", "2h", 0.5, 0.5, 0.1217], ["Pt", "2h", 0.5, 0.5, 0.3701]], "relaxed_in": "r²SCAN", "starting_structure": "a calculated one from the Alexandria database"}, "ground_state": {"method": "r²SCAN", "program": "dft", "energy_above_hull_meV_per_atom": 15, "magnetic_order": "none"}, "notes_on_the_results": {"notes": ["The free electrons' plasma energy is 5.74 eV (5.9 across c and 5.5 along c). The mean ε₁ first rises through zero at 9.52 eV, but with an ε₂ of 2.5 that is too damped to count as a plasmon. With such a loss a zero counts only if its width is under a fifth of its energy, and this one's width is 5.03 eV. The lowest zero that is sharp, or has little loss, is the plasmon at 16.67 eV.", "The mean ε₂ of the transitions between bands is already over 1 at 0.3 eV, the lowest energy that is looked at, so no onset is given. A clear window, in which it stays under 1 just above the plasmon, is looked for only where the plasmon lies under 5 eV.", "At 633 nm, depending on the polarisation, it reflects 61% across c and 67% along c, a contrast of 6 points.", "The absorption of a small sphere of it in water has no strong, clear peak between 0.5 and 5 eV, but rises to 67 μm² per μm³ by 5 eV. The sphere's plasmon needs ε₁ near −3.5 and a small ε₂.", "From 4.03 eV to 5.50 eV, ε₁ is negative for one polarisation and positive for another. But to count as hyperbolic it has to be larger in size than ε₂ in both, and no such range is 0.05 eV wide. Within that stretch it comes nearest at 4.56 eV, where ε is −2.3 + 8.6i across c and 1.8 + 6.9i along c."]}, "run_times": {"this_property": ["r²SCAN single point with independent-particle optics (8 atoms, 484 k-points, 242-point k-mesh for the optics, 123 bands, k·p interpolation between the k-points): 1.8 min on 4 vCPUs (AMD EPYC)."]}}